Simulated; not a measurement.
{"formula": "Ba2SrO3", "space_group": "Fddd", "property": "surface energy and band edges", "of": {"face": "(1 0 3)", "termination": "Ba2SrO3, with Ba2SrO3 at 2.71 Å beneath it as cut"}, "method": {"name": "r²SCAN on a slab, with HSE06 for the band edges that are marked so", "program": "dft", "known_error": "In our tests on ten faces, ionisation energies were on average 0.4 eV off in HSE06 and 0.8 in r²SCAN, and up to 1.1 and 1.7 too low (MgO), and seven faces' affinities 0.3 and 0.4 eV off on average, and up to 0.9 and 1.2; the surface energy is untested."}, "notes": ["The band edges are the crystal's own, and leave out the face's states in the gap.", "The cut breaks 9.1 Ba–O (2.67 to 2.83 Å) and 4.5 Sr–O (2.63 Å) bonds per nm², for the two new faces together.", "The slab is bare and stoichiometric. A learned potential (PET-OMat) chose its cut and starting positions, from which r²SCAN relaxed it, with its middle held. A reconstruction may have been missed.", "The remaining notes are on the crystal's structure and ground state.", "The gap in r²SCAN is typically 20 to 30% too narrow, by our tests."], "structure": {"origin_choice": 2, "cell": {"a": 7.67, "b": 10.831, "c": 22.971}, "sites": [["Ba", "16g", 0.125, 0.125, 0.0405], ["Ba", "16g", 0.125, 0.125, 0.3771], ["Sr", "16g", 0.125, 0.125, 0.5422], ["O", "16e", 0.3887, 0.125, 0.125], ["O", "32h", 0.1187, 0.3687, 0.7116]], "relaxed_in": "r²SCAN", "starting_structure": "a calculated one from the Alexandria database", "slab": {"atoms": 144, "thickness_A": 16.3, "surface_cell": {"a": 10.83, "b": 16.26, "gamma": 90.0}}}, "values": {"surface_energy_J_per_m2": 0.45, "ionisation_energy_eV": 3.48, "electron_affinity_eV": 0.78, "ionisation_energy_hse06_eV": 4.09, "electron_affinity_hse06_eV": 0.42, "filled_surface_states_above_valence_top_eV": 0.19, "tensile_surface_stress_averaged_over_directions_N_per_m": 1.5, "outer_atoms_move_out_from_slab_middle_A": {"O": -0.14, "Ba": 0.04, "Sr": -0.14}}, "ground_state": {"method": "r²SCAN", "program": "dft", "energy_above_hull_meV_per_atom": 19, "magnetic_order": "none"}, "run_times": {"this_property": ["The learned potential PET-OMat, first guess at the structure, which DFT may not use (24 atoms): 8 s on 4 vCPUs (AMD EPYC).", "The learned potential PET-OMat, screening and relaxations of candidate slabs, 4 runs: from 82 s (at most 128 atoms, 1 face) to 4.7 min (at most 128 atoms, 14 faces) on 16 vCPUs, summing to 10 min.", "r²SCAN relaxation in a fixed cell, 8 runs (cell with vacuum): from 33 s (48 atoms, 6 k-points, 5 steps) to 1.8 min (96 atoms, 4 k-points, 6 steps) on 16 vCPUs, summing to 10 min.", "r²SCAN single point, 12 runs: from 8 s (24 atoms, 36 k-points) to 3.1 min (144 atoms, 4 k-points, cell with vacuum) on 16 vCPUs, summing to 14 min.", "r²SCAN single point, 3 runs: from 33 s (24 atoms, 30 k-points) to 39 s (48 atoms, 2 k-points, cell with vacuum) on 4 vCPUs (Intel Xeon), summing to 1.8 min.", "r²SCAN single point with band energies, 4 runs (cell with vacuum): from 2.2 min (72 atoms, 6 k-points, bands at 17 k-points) to 7.2 min (144 atoms, 4 k-points, bands at 10 k-points) on 16 vCPUs (Intel Xeon), summing to 20 min.", "r²SCAN single point with band energies (24 atoms, 25 k-points, bands at 1 k-point): 31 s on 4 vCPUs (Intel Xeon).", "HSE06 single point with band energies (24 atoms, 25 k-points, bands at 3 k-points): 44 s on 16 vCPUs (Intel Xeon).", "HSE06 single point, 4 runs (2 k-points, cell with vacuum): from 40 s (48 atoms) to 5.3 min (96 atoms) on 16 vCPUs (Intel Xeon), summing to 13 min.", "Together these used 18 vCPU-hours.", "These runs were for 4 cuts of its faces together."]}}